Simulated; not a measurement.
{"formula": "CaGa2Al2", "space_group": "P4/nmm", "property": "relaxed structure and formation energy", "method": {"name": "r²SCAN", "program": "dft", "known_error": "On alloys and other crystals with few anions or none in our tests, it missed measured formation enthalpies by 0.05 eV per atom and volumes by 1.5% on average. Its competing phases and elements may have used any of our builds. Put on one zero, their energies agreed within 0.13 meV per atom in nine of ten, but about one magnetic run in fifty ended in another state."}, "notes": ["A learned potential took the relaxation's first steps, and DFT finished it. No distortion of lower symmetry was looked for, except any that an order of spins or orbitals brings, so the crystal may be unstable against one.", "The hull is built from a list of measured and predicted phases of these elements, in the same method. Most of those were relaxed by a learned potential and then loosely by DFT, which in a few left the potential's cell as it was.", "The states at the Fermi level are averaged over about 0.1 eV.", "A label such as Ga1 counts that element's sites, in the structure's order.", "The formation energy is relative to fcc Ca, α-Ga and fcc Al."], "structure": {"origin_choice": 2, "cell": {"a": 4.312, "c": 10.797}, "sites": [["Ca", "2c", 0.25, 0.25, 0.2449], ["Ga", "2a", 0.75, 0.25, 0], ["Ga", "2c", 0.25, 0.25, 0.6373], ["Al", "2b", 0.75, 0.25, 0.5], ["Al", "2c", 0.25, 0.25, 0.8672]], "relaxed_in": "r²SCAN", "before_relaxation": {"source": "a calculated one from the Alexandria database", "space_group": "P4/nmm", "origin_choice": 2, "cell": {"a": 4.334, "c": 10.939}, "sites": [["Ca", "2c", 0.25, 0.25, 0.2489], ["Ga", "2a", 0.75, 0.25, 0], ["Ga", "2c", 0.25, 0.25, 0.6359], ["Al", "2b", 0.75, 0.25, 0.5], ["Al", "2c", 0.25, 0.25, 0.8655]]}}, "values": {"formation_energy_eV_per_atom": -0.364, "energy_above_hull_meV_per_atom": 41, "cohesive_energy_eV_per_atom": 3.35, "band_gap_eV": 0.0, "states_at_fermi_level_per_eV_per_atom": 0.21, "unenhanced_sommerfeld_coefficient_mJ_per_K2_per_mol_of_atoms": 0.49, "density_g_per_cm3": 3.86, "volume_Å3_per_atom": 20.08, "magnetic_order": "none", "dimensions_of_bonding": 3, "is_polar": false, "nearest_neighbours_Å": {"Ga–Al": 2.48, "Ca–Al": 3.28}, "neighbours": {"Ca": "8 Al (4 at 3.28 and 4 at 3.50 Å) and 8 Ga (4 at 3.30 and 4 at 3.41 Å)", "Ga1": "4 Al at 2.59 Å, 4 Ga at 3.05 Å and 4 Ca at 3.41 Å [distorted cuboctahedron]", "Ga2": "5 Al (1 at 2.48 and 4 at 2.62 Å) and 4 Ca at 3.30 Å", "Al1": "4 Ga at 2.62 Å, 4 Al at 3.05 Å and 4 Ca at 3.50 Å [distorted cuboctahedron]", "Al2": "5 Ga (1 at 2.48 and 4 at 2.59 Å) and 4 Ca at 3.28 Å"}, "lowest_mixture_of_other_formulas": [{"formula": "CaGa2Al", "space_group": "Pnma", "share_of_atoms": 0.8, "formation_energy_eV_per_atom": -0.462, "structure_is_from": "Alexandria"}, {"formula": "Al", "share_of_atoms": 0.2}], "energy_above_that_mixture_meV_per_atom": 5}, "measured": ["Measured on CaAl2Ga2 (I4/mmm): volume 20.16 Å³/atom (diffraction)."], "notes_on_the_results": {"notes": ["The crystal lies 41 meV per atom above another structure of this formula, a measured one (COD 8104451) in space group I4/mmm. That structure has a formation energy of −0.405 eV per atom and 19.7 Å³ per atom, and is listed with 5 atoms in its primitive cell. On its own mesh of k-points, that structure's gap is zero in r²SCAN.", "No moments survive from a start with parallel spins.", "It has no gap, as the valence and conduction bands overlap, by at least 0.53 eV."]}, "run_times": {"relaxation_and_ground_state": ["The learned potential PET-MAD, first guess at the structure, which DFT may not use (10 atoms): 11 s on 4 vCPUs (Intel Xeon).", "r²SCAN single point, 4 runs (10 atoms): from 6 s (192 k-points, light settings) to 12 s (432 k-points) on 4 vCPUs, summing to 38 s.", "r²SCAN relaxation, 2 runs (10 atoms, 4 steps): 7 s (196 k-points) and 8 s (432 k-points) on 16 vCPUs (Intel Xeon).", "r²SCAN single point with band energies, 2 runs (10 atoms, 256 k-points): 5 s (bands at 121 k-points) and 11 s (bands at 356 k-points) on 16 vCPUs (AMD EPYC).", "r²SCAN single point with band energies, 2 runs (10 atoms, 256 k-points): 11 s (bands at 20 k-points) and 13 s (bands at 36 k-points) on 4 vCPUs.", "Together these used 13 vCPU-minutes."]}}